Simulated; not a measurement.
{"formula": "Ba5La", "space_group": "Cm", "property": "relaxed structure and formation energy", "method": {"name": "r²SCAN", "program": "dft", "known_error": "On alloys and other crystals with few anions or none in our tests, it missed measured formation enthalpies by 0.05 eV per atom and volumes by 1.5% on average. Its competing phases and elements may have used any of our builds. Put on one zero, their energies agreed within 0.13 meV per atom in nine of ten, but about one magnetic run in fifty ended in another state."}, "notes": ["The hull is built from a list of measured and predicted phases of these elements, in the same method. Most of those were relaxed by a learned potential and then loosely by DFT, which in a few left the potential's cell as it was.", "The states at the Fermi level are averaged over about 0.1 eV.", "A label such as Ba1 counts that element's sites, in the structure's order.", "Our list of phases has no other structure of this formula, so none was compared."], "caution": "Some of these results are doubtful; see the notes after them.", "values": {"formation_energy_eV_per_atom": 0.044, "energy_above_hull_meV_per_atom": 44, "cohesive_energy_eV_per_atom": 2.31, "band_gap_eV": 0.0, "states_at_fermi_level_per_eV_per_atom": 0.82, "unenhanced_sommerfeld_coefficient_mJ_per_K2_per_mol_of_atoms": 1.94, "density_g_per_cm3": 3.8, "volume_Å3_per_atom": 60.19, "magnetic_order": "ferromagnetic", "kind_of_order_is_decided_in_this_method": true, "net_moment_μB_per_formula_unit": 0.83, "dimensions_of_bonding": 3, "is_polar": true, "nearest_neighbours_Å": {"Ba–La": 4.15, "Ba–Ba": 4.25}, "neighbours": {"Ba1": "3 La (2 at 4.15 and 1 at 4.68 Å) and 9 Ba at 4.34 to 4.52 Å [anticuboctahedron]", "Ba2": "10 Ba at 4.34 to 4.61 Å and 2 La at 4.37 Å [anticuboctahedron]", "Ba3": "2 La at 4.17 Å and 10 Ba at 4.35 to 4.86 Å", "Ba4": "2 La at 4.20 Å and 10 Ba at 4.25 to 4.86 Å", "Ba5": "11 Ba at 4.25 to 4.66 Å and 1 La at 4.33 Å [anticuboctahedron]", "La": "10 Ba at 4.15 to 4.68 Å and 2 La at 4.52 Å [anticuboctahedron]"}, "lowest_mixture_of_other_formulas": [{"formula": "Ba", "share_of_atoms": 0.833}, {"formula": "La", "share_of_atoms": 0.167}], "energy_above_that_mixture_meV_per_atom": 44}, "structure": {"cell": {"a": 16.098, "b": 4.519, "c": 10.286, "beta": 105.15}, "sites": [["Ba", "2a", 0, 0, 0], ["Ba", "2a", 0.0386, 0, 0.5981], ["Ba", "2a", 0.3181, 0, 0.6898], ["Ba", "2a", 0.3629, 0, 0.2402], ["Ba", "2a", 0.6622, 0, 0.3334], ["La", "2a", 0.7009, 0, 0.9326]], "relaxed_in": "r²SCAN", "before_relaxation": {"source": "a calculated one from the Alexandria database", "space_group": "Cm", "cell": {"a": 15.864, "b": 4.37, "c": 10.261, "beta": 106.27}, "sites": [["Ba", "2a", 0, 0, 0], ["Ba", "2a", 0.04, 0, 0.6142], ["Ba", "2a", 0.3155, 0, 0.6917], ["Ba", "2a", 0.3708, 0, 0.2497], ["Ba", "2a", 0.6621, 0, 0.3365], ["La", "2a", 0.7065, 0, 0.9402]]}}, "notes_on_the_results": {"notes": ["DFT reaches this structure both by itself and after a learned potential has taken the relaxation's first steps. No distortion of lower symmetry was looked for, except any that an order of spins or orbitals brings, so the crystal may be unstable against one.", "The formation energy is relative to bcc Ba and double hcp La.", "DFT often gives a metal weak moments that the real one lacks, so this one's may not be real."]}, "run_times": {"relaxation_and_ground_state": ["The learned potential PET-MAD, first guess at the structure, which DFT may not use (6 atoms): 10 s on 4 vCPUs (AMD EPYC).", "r²SCAN single point (6 atoms, 36 k-points, spin-polarised): 3.9 min on 4 vCPUs (Intel Xeon).", "r²SCAN relaxation, 14 runs: from 18 s (6 atoms, 120 k-points, 2 steps) to 12 min (12 atoms, 60 k-points, spin-polarised, 14 steps) on 16 vCPUs (Intel Xeon), summing to 41 min.", "r²SCAN single point, 11 runs: from 25 s (6 atoms, 120 k-points, light settings) to 5.3 min (6 atoms, 120 k-points, spin-polarised, light settings) on 4 vCPUs (Intel Xeon), summing to 18 min.", "r²SCAN single point, 19 runs (spin-polarised, light settings): from 30 s (6 atoms, 144 k-points) to 4.2 min (12 atoms, 72 k-points) on 16 vCPUs (Intel Xeon), summing to 30 min.", "r²SCAN single point with band energies (6 atoms, 288 k-points, bands at 236 k-points, spin-polarised): 1.8 min on 16 vCPUs (Intel Xeon).", "Together these used 21 vCPU-hours."]}}